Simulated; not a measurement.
{"formula": "Re2P", "space_group": "Pnma", "property": "the elastic constants, and the bulk, shear and Young's moduli", "method": {"name": "small strains, starting from the crystal as relaxed in BEEF-vdW", "program": "VASP 6.6.1", "run_in": "BEEF-vdW", "as_run": ["VASP strained the relaxed crystal, in BEEF-vdW."], "in_general": "The cell is strained slightly along each independent direction, its atoms are relaxed, and the elastic constants are read from the stresses, in the ground state's own method and magnetic order. The moduli are Hill's means for a dense polycrystal at 0 K. They say how a perfect crystal gives at first, and nothing of when it yields or breaks. Our DFT code, VASP or ABINIT gives the forces and stresses, and our own scripts fit the constants to them. Outside our DFT code they also relax the atoms, and they correct VASP's stress for its cutoff."}, "notes": ["VASP strained the relaxed crystal, in BEEF-vdW."], "structure": {"cell": {"a": 5.563, "b": 2.953, "c": 10.106}, "sites": [["Re", "4c", 0.1468, 0.25, 0.2134], ["Re", "4c", 0.1746, 0.25, 0.9354], ["P", "4c", 0.0975, 0.25, 0.6019]], "relaxed_in": "BEEF-vdW", "starting_structure": "a measured one from the Crystallography Open Database"}, "values": {"bulk_modulus_in_GPa": 295, "shear_modulus_in_GPa": 186, "Young's_modulus_in_GPa": 461}, "notes_on_the_results": {"notes": ["Elastic constants in GPa (atoms relaxed under strains of about 2%, x along a and y in the plane of a and b): C₁₁ = 629, C₁₂ = 195, C₁₃ = 185, C₂₂ = 496, C₂₃ = 150, C₃₃ = 496, C₄₄ = 210, C₅₅ = 184, C₆₆ = 175.", "A polycrystal, by Hill's mean: bulk modulus 295 GPa, shear modulus 186 GPa, Young's modulus 461 GPa, Poisson's ratio 0.24."]}, "run_times": {"this_calculation": ["The learned potential PET-OMat, finite-difference Hessian to precondition DFT's relaxation, 6 runs (12 atoms): 11 to 12 s each on 4 vCPUs (AMD EPYC), summing to 70 s.", "VASP, BEEF-vdW relaxation in a fixed cell for the elastic constants, 6 runs (12 atoms, 1,254 k-points): from 17 min (3 steps) to 43 min (4 steps) on 16 vCPUs, summing to 3.3 h.", "Together these used 53 vCPU-hours."]}}